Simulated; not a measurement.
{"formula": "AgCr2PaO8", "space_group": "I-4m2", "property": "magnetic ground state among collinear orders", "method": {"name": "r²SCAN", "program": "dft", "known_error": "On insulators without a U in our tests, it told rightly whether a magnet has a net moment or is an antiferromagnet in 124 of 135, missed measured ordered moments by 0.4 μB on average, and gave an order to 9 of 22 that really have none. Its competing phases and elements may have used any of our builds. Put on one zero, their energies agreed within 0.13 meV per atom in nine of ten, but about one magnetic run in fifty ended in another state."}, "notes": ["The moments are spins alone, and a site's is that within a sphere whose radius is about 0.4 of its atom's shortest bond.", "A label such as Cr1 counts that element's sites, in the structure's order.", "The values with spin–orbit coupling rest on a further run, with no atom moved and the spins started along c. All the others leave it out.", "Few compounds of Pa have been made, so a missing competing phase is likelier than usual."], "caution": "Some of these results are doubtful; see the notes after them.", "structure": {"cell": {"a": 7.041, "c": 6.436}, "sites": [["Ag", "2a", 0, 0, 0], ["Cr", "2b", 0, 0, 0.5], ["Cr", "2c", 0, 0.5, 0.25], ["Pa", "2d", 0, 0.5, 0.75], ["O", "8i", 0.2064, 0, 0.3455], ["O", "8i", 0.3198, 0, 0.9132]], "relaxed_in": "r²SCAN", "starting_structure": "a calculated one from the Alexandria database"}, "values": {"magnetic_order": "ferromagnetic", "kind_of_order_is_decided_in_this_method": false, "net_moment_μB_per_formula_unit": 2.0, "magnetisation_T": 0.15, "site_moments_μB": {"Cr1": 1.42, "Pa": 0.1}, "with_spin_orbit": {"sizes_of_spin_moments_μB": {"Cr": {"from": 0.03, "to": 1.42}}, "net_spin_moment_μB_per_formula_unit": 1.99}, "without_it_on_the_same_k_points": {"sizes_of_spin_moments_μB": {"Cr": {"from": 0.03, "to": 1.42}}, "net_spin_moment_μB_per_formula_unit": 2.0}, "list_of_orders": [{"order": "spins opposed in all of the Cr1–Cr1 pairs at 5.93 Å, none at 6.44 Å and none at 7.04 Å", "energy_meV_per_magnetic_atom": -0.1}, {"order": "parallel spins", "energy_meV_per_magnetic_atom": 0}, {"order": "spins opposed in half of the Cr1–Cr1 pairs at 5.93 Å, all at 6.44 Å and half at 7.04 Å", "energy_meV_per_magnetic_atom": 0.1}, {"order": "spins opposed in half of the Cr1–Cr1 pairs at 5.93 Å, all at 6.44 Å and all at 7.04 Å", "energy_meV_per_magnetic_atom": 0.4}]}, "ground_state": {"method": "r²SCAN", "program": "dft", "energy_above_hull_meV_per_atom": 83}, "notes_on_the_results": {"notes": ["By their coarse meshes of k-points, the list's energies can be several meV off.", "The lowest orders that were compared lie within 1 meV per magnetic atom of each other, so in this method the crystal would order only below about 10 K, if at all, unless other pairs of spins couple more strongly.", "The magnetic order is undecided, since the lowest states are too close to rank with confidence. One of them has opposed spins and no net moment, and the values are for another.", "No state is clearly lower than this one, of those found from six collinear starts. The list's distances and energies, per magnetic atom, are from rougher runs with fewer k-points, on the structure relaxed from parallel spins. With the full k-points, and relaxed only where that promised a gain, the best other state lies 0.1 meV per magnetic atom lower. That is so slight that parallel spins are shown by convention. The gap depends on the order: in r²SCAN and on the same k-points, another state, with opposed spins and no net moment, has a gap that is 0.29 eV wider. The list leaves out further states, from +0.5 up. The atoms that count as magnetic here are half of the Cr.", "Without a U, the gap in r²SCAN of a compound with moments on an open d shell can be several times too narrow."]}}